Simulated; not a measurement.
{"formula": "TiTaS3", "space_group": "P2_1/m", "property": "orbital make-up of the electronic states", "method": {"name": "r²SCAN, with Löwdin's projections of the states", "program": "our DFT code", "known_error": "In our tests on 61 crystals, our DFT code and VASP agreed within 0.05 eV on a centre and 1 point on a share nine times in ten, but another choice of orbitals often changes a share by 10 to 60% of itself, and typically moves a centre by 0.1 eV, or by 0.3 for an early metal's d and 0.7 for a metal's p."}, "notes": ["Our DFT code projects the states on free atoms' orbitals, made orthogonal by Löwdin's method, and our own script averages over energy, so counts and shares are approximate.", "A shell's centre is the mean energy of the middle 80% of its filled states, over all its element's atoms, and its marks are the means around their 10% and 90% points. Its count includes its share of the bonds, so a formally empty shell has one too.", "Energies are from the Fermi level, and states are counted down to −17 eV. A shell may have gaps between its marks, so its centre is a mean and needn't be a level. Weight in a distant band can pull a mark far out, and the centre too.", "Densities of states are of both spins, and are converged to about 5%, except beside narrow peaks and in dips. Those at the Fermi level are averaged over about 0.1 eV, so beside a steep edge they take in its tail.", "The rest of the states lies in shells that aren't named, such as most elements' outer s, or in no orbital, as between the atoms. Most metals' empty p shells aren't projected on, so their neighbours' counts and shares take in part of that weight.", "These states are calculated without spin–orbit coupling, which would split Ta 5d."], "structure": {"cell": {"a": 6.146, "b": 3.354, "c": 8.853, "beta": 103.88}, "sites": [["Ti", "2e", 0.2234, 0.25, 0.4951], ["Ta", "2e", 0.3774, 0.25, 0.8608], ["S", "2e", 0.5291, 0.25, 0.3365], ["S", "2e", 0.7669, 0.25, 0.9909], ["S", "2e", 0.9874, 0.25, 0.6762]], "relaxed_in": "r²SCAN", "starting_structure": "a calculated one from the Alexandria database"}, "values": {"filled_shells": {"Ti 3d": {"electrons_per_atom": 2.8, "centre_eV": -3.01, "lower_mark_eV": null, "upper_mark_eV": -0.3}, "Ta 5d": {"electrons_per_atom": 4.0, "centre_eV": null, "lower_mark_eV": null, "upper_mark_eV": -0.5}, "S 3p": {"electrons_per_atom": 4.5, "centre_eV": -4.57, "lower_mark_eV": -6.6, "upper_mark_eV": -2.8}}, "states_at_the_fermi_level_per_eV_per_atom": 0.4, "mean_states_per_eV_per_atom_in_ranges_from_the_fermi_level": {"−1.5 to 0 eV": 0.4, "−0.3 to 0 eV": 0.39, "0 to 0.3 eV": 0.73, "0 to 1.5 eV": 0.69}, "shares_at_the_fermi_level_percent": {"Ti 3d": 48, "Ta 5d": 32, "S 3p": 14, "the rest": 5}, "states_at_the_fermi_level_per_eV_per_atom_of_its_element": {"Ti 3d": 0.97, "Ta 5d": 0.65, "S 3p": 0.095}}, "ground_state": {"method": "r²SCAN", "program": "our DFT code", "energy_above_hull_meV_per_atom": 106, "magnetic_order": "none"}, "notes_on_the_results": {"notes": ["Part of Ta 5d lies far down, among the s bands, which pull its lower mark down to −10.1 eV, and can pull its centre too, which comes out at −3.71 eV, so neither is given as a value.", "Part of Ti 3d lies far down, among the s bands, which pull its lower mark down to −8.1 eV, so that isn't given as a value.", "Within 1.5 eV of the Fermi level the density of states, per eV and atom and averaged over about 0.1 eV, is highest (0.95) at +0.25 eV. Within 1.5 eV of the Fermi level it is lowest (0.085) at the lower end of that range."]}, "run_times": {"this_property": ["Our DFT code, r²SCAN single point with density of states (10 atoms, 264 k-points, 1,760-point k-mesh for the density of states): 32 s on 16 vCPUs (AMD EPYC)."]}}